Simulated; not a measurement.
{"formula": "C15H18N2O3", "space_group": "P2_1", "property": "orbital make-up of the electronic states", "method": {"name": "r²SCAN+rVV10, with Löwdin's projections of the states", "program": "our DFT code", "known_error": "In our tests on 61 crystals, our DFT code and VASP agreed within 0.05 eV on a centre and 1 point on a share nine times in ten, but another choice of orbitals often changes a share by 10 to 60% of itself, and typically moves a centre by 0.1 eV, or by 0.3 for an early metal's d and 0.7 for a metal's p."}, "notes": ["Our DFT code projects the states on free atoms' orbitals, made orthogonal by Löwdin's method, and our own script averages over energy, so counts and shares are approximate.", "A shell's centre is the mean energy of the middle 80% of its filled states, over all its element's atoms, and its marks are the means around their 10% and 90% points. Its count includes its share of the bonds, so a formally empty shell has one too.", "Energies are from the valence-band top, and states are counted down to −12 eV. A shell may have gaps between its marks, so its centre is a mean and needn't be a level. Weight in a distant band can pull a mark far out, and the centre too.", "The shares of the highest filled and the lowest empty state are means over any states that are degenerate with them. Those within 0.3 eV can differ, since a flatter band nearby can outweigh that state.", "The rest of the states lies in shells that aren't named, such as most elements' outer s, or in no orbital, as between the atoms.", "The remaining notes are on the crystal's structure and ground state.", "In a crystal of molecules, the gap in r²SCAN+rVV10 was typically 35 to 45% narrower than by G₀W₀ in our tests."], "caution": "Some of these results are doubtful; see the notes after them.", "values": {"filled_shells": {"C 2p": {"electrons_per_atom": 2.7, "centre_eV": -5.15, "lower_mark_eV": -9.2, "upper_mark_eV": -1.6}, "H 1s": {"electrons_per_atom": 0.6, "centre_eV": -5.78, "lower_mark_eV": -10.1, "upper_mark_eV": -3.2}, "O 2p": {"electrons_per_atom": 4.7, "centre_eV": -4.52, "lower_mark_eV": -8.8, "upper_mark_eV": -1.7}, "N 2p": {"electrons_per_atom": 3.6, "centre_eV": -6.14, "lower_mark_eV": -10.5, "upper_mark_eV": -1.3}}, "shares_within_0.3_eV_of_the_valence_band_top_percent": {"C 2p": 80, "N 2p": 14, "O 2p": 2, "H 1s": 1, "the rest": 2}, "shares_within_0.3_eV_of_the_conduction_band_bottom_percent": {"C 2p": 86, "H 1s": 2, "N 2p": 2, "O 2p": 2, "the rest": 7}, "shares_of_the_highest_filled_state_percent": {"C 2p": 78, "N 2p": 17, "O 2p": 2, "H 1s": 1, "the rest": 2}, "shares_of_the_lowest_empty_state_percent": {"C 2p": 89, "N 2p": 3, "H 1s": 2, "the rest": 6}}, "structure": {"cell": {"a": 7.046, "b": 10.627, "c": 9.408, "beta": 106.37}, "sites": [["C", "2a", -0.001, 0, 0.4685], ["C", "2a", 0.0369, 0.4194, 0.6564], ["C", "2a", 0.0886, 0.2945, 0.1035], ["C", "2a", 0.0935, 0.1865, 0.211], ["C", "2a", 0.1151, 0.8598, 0.9423], ["C", "2a", 0.1557, 0.5728, 0.5094], ["C", "2a", 0.2234, 0.4097, 0.7582], ["C", "2a", 0.2054, 0.9912, 0.545], ["C", "2a", 0.2527, 0.3892, 0.1675], ["C", "2a", 0.2668, 0.0201, 0.8224], ["C", "2a", 0.2725, 0.7666, 0.0249], ["C", "2a", 0.2844, 0.9075, 0.4656], ["C", "2a", 0.3091, 0.0627, 0.6807], ["C", "2a", 0.3397, 0.5654, 0.6122], ["C", "2a", 0.3734, 0.4843, 0.7348], ["H", "2a", 0.0324, 0.6229, 0.8278], ["H", "2a", 0.0937, 0.2201, 0.321], ["H", "2a", 0.1084, 0.2543, 1.0017], ["H", "2a", 0.1119, 0.936, 0.02], ["H", "2a", 0.1312, 0.6351, 0.4148], ["H", "2a", 0.1269, 0.8673, 0.7189], ["H", "2a", 0.1658, 0.8062, 0.2661], ["H", "2a", 0.2333, 0.4325, 0.268], ["H", "2a", 0.2553, 0.4648, 0.0893], ["H", "2a", 0.2282, 0.1313, 0.2249], ["H", "2a", 0.2506, 0.3481, 0.8537], ["H", "2a", 0.2697, 0.1628, 0.669], ["H", "2a", 0.396, 0.3419, 0.1957], ["H", "2a", 0.4607, 0.6222, 0.5976], ["H", "2a", 0.4356, 0.8769, 0.4846], ["H", "2a", 0.4697, 0.0602, 0.7016], ["H", "2a", 0.5107, 0.6786, 0.0165], ["H", "2a", 0.5185, 0.4816, 0.8142], ["O", "2a", 0.2626, 0.7165, 0.1399], ["O", "2a", 0.3261, 0.0806, 0.9399], ["O", "2a", 0.4113, 0.7445, 0.9611], ["N", "2a", 0.1401, 0.8647, 0.345], ["N", "2a", 0.161, 0.9152, 0.8158]], "relaxed_in": "r²SCAN+rVV10", "starting_structure": "a measured one from the Crystallography Open Database"}, "ground_state": {"method": "r²SCAN+rVV10", "program": "our DFT code", "energy_above_hull_meV_per_atom": 131, "magnetic_order": "none"}, "notes_on_the_results": {"notes": ["What a shell has below the lowest energy that is counted, as in the 2s bands of N, O and F, is left out, so its count can be short. That limit may run through a band here, so the marks and centres of H 1s and N 2p may depend on it.", "The remaining notes are on the crystal's structure and ground state.", "Its volume ends 6% smaller than in the measured structure from which it began. The calculation leaves out thermal and zero-point expansion."]}, "run_times": {"this_property": ["Our DFT code, r²SCAN+rVV10 single point with density of states (76 atoms, 36 k-points, 288-point k-mesh for the density of states): 10 min on 16 vCPUs (Intel Xeon)."]}}